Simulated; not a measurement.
{"formula": "Ca2PtCu3Ga4", "space_group": "P-4m2", "property": "electric field gradients and quadrupole couplings", "method": {"name": "r²SCAN", "program": "dft", "known_error": "These runs use's own PAW data, which differ from the ground state's."}, "notes": ["The gradients are for atoms at rest. Vzz is the tensor's principal value of largest size. A coupling is the size of eQVzz/h, for the isotope's tabulated quadrupole moment Q (Stone, IAEA, INDC(NDS)-0833, 2021). A site's number counts its element's sites in the structure's order.", "Spin–orbit coupling is left out, which can move the gradients at and beside Pt. In our tests it moved some heavy elements' by next to nothing, and Bi's in Bi₂Se₃ by over half.", "We haven't compared a gradient at Pt with measurement, so the known error doesn't cover it."], "values": {"sites": {"Ca": {"Vzz_1e21_V_per_m2": 0.53, "asymmetry": 0.38, "isotope": "43Ca", "quadrupole_coupling_size_MHz": 0.523, "highest_NQR_line_MHz": 0.11}, "Pt": {"Vzz_1e21_V_per_m2": -3.06, "asymmetry": 0.0, "Vzz_axis": "along c"}, "Cu1": {"Vzz_1e21_V_per_m2": 2.59, "asymmetry": 0.0, "isotope": "63Cu", "quadrupole_coupling_size_MHz": 13.8, "highest_NQR_line_MHz": 6.9}, "Cu2": {"Vzz_1e21_V_per_m2": -0.85, "asymmetry": 0.05, "isotope": "63Cu", "quadrupole_coupling_size_MHz": 4.52, "highest_NQR_line_MHz": 2.26}, "Ga1": {"Vzz_1e21_V_per_m2": -4.08, "asymmetry": 0.0, "isotope": "69Ga", "quadrupole_coupling_size_MHz": 16.9, "highest_NQR_line_MHz": 8.44}, "Ga2": {"Vzz_1e21_V_per_m2": -4.53, "asymmetry": 0.0, "isotope": "69Ga", "quadrupole_coupling_size_MHz": 18.7, "highest_NQR_line_MHz": 9.36}, "Ga3": {"Vzz_1e21_V_per_m2": 4.62, "asymmetry": 0.21, "isotope": "69Ga", "quadrupole_coupling_size_MHz": 19.1, "highest_NQR_line_MHz": 9.62}}}, "structure": {"cell": {"a": 4.104, "c": 10.473}, "sites": [["Ca", "2g", 0, 0.5, 0.2538], ["Pt", "1a", 0, 0, 0], ["Cu", "1b", 0.5, 0.5, 0], ["Cu", "2g", 0, 0.5, 0.6338], ["Ga", "1c", 0.5, 0.5, 0.5], ["Ga", "1d", 0, 0, 0.5], ["Ga", "2g", 0, 0.5, 0.8658]], "relaxed_in": "r²SCAN", "starting_structure": "a calculated one from the Alexandria database"}, "ground_state": {"method": "r²SCAN", "program": "dft", "energy_above_hull_meV_per_atom": 37, "magnetic_order": "none"}, "notes_on_the_results": {"notes": ["By Löwdin's projections in the DFT code, Pt's d orbitals hold 9.03 electrons, and dxy + dx²−y² − (dxz + dyz)/2 − dz² is −0.05, with z along the axis of Vzz. These counts move charge from anions to cations, so they compare only between sites with like neighbours, and to about 0.03 electron. A positive imbalance makes Vzz more positive, but uneven p orbitals, which aren't counted, often outweigh it.", "The gradient at Pt is what is left of large parts that cancel.", "At Ca, Cu1, Cu2, Ga1, Ga2 and Ga3, a coarser mesh of k-points may change the gradient by up to a quarter, or by 0.04 × 10²¹ V/m² where it is small."]}, "run_times": {"this_property": ["r²SCAN single point with electric field gradients (10 atoms, 2,250 k-points): 2.3 min on 4 vCPUs (Intel Xeon).", "r²SCAN single point with electric field gradients on a coarser k-mesh as a check (10 atoms, 1,024 k-points): 86 s on 4 vCPUs (Intel Xeon).", "r²SCAN single point (10 atoms, 486 k-points): 39 s on 4 vCPUs (AMD EPYC).", "Together these used 17 vCPU-minutes."]}}